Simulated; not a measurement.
{"formula": "Na2AmSe3", "space_group": "C2/m", "property": "magnetic ground state among collinear orders", "method": {"name": "r²SCAN+rVV10", "program": "dft", "known_error": "On compounds of Ce, Yb and the actinides in our tests, it told rightly whether a magnet has a net moment or is an antiferromagnet in 29 of 41, and gave moments to 30 of 43 that have no magnetic order."}, "notes": ["The moments are spins alone, and a site's is that within a sphere whose radius is about 0.4 of its atom's shortest bond.", "A label such as Se1 counts that element's sites, in the structure's order.", "The values with spin–orbit coupling rest on a further run, with no atom moved and the spins started along c. All the others leave it out.", "The polarisation is averaged over about 0.1 eV.", "Nearly all the compounds of Am from which the hull is built are copies of like elements' compounds, so a missing competing phase is likelier than usual.", "A partly filled 5f shell has several states in r²SCAN, and a calculation can end in one that is up to 0.1 eV per atom above the lowest, with another gap and another ranking of the magnetic orders. In our tests against measurement, r²SCAN bound trivalent americium too weakly, by about 0.8 eV for each Am atom, and tetravalent by 0.4. So it can make americium divalent where it really isn't.", "The moments on americium are the spins alone, without the orbital moment. In trivalent americium, the usual kind, the orbital moment cancels the spin, so americium may really have no moment.", "r²SCAN+rVV10 can give a metal moments that are too large, or that the real one lacks, and can choose the wrong order."], "caution": "Some of these results are doubtful; see the notes after them.", "structure": {"cell": {"a": 7.24, "b": 12.534, "c": 7.182, "beta": 109.64}, "sites": [["Na", "2a", 0, 0, 0], ["Na", "2d", 0, 0.5, 0.5], ["Na", "4g", 0, 0.3393, 0], ["Am", "4h", 0, 0.1668, 0.5], ["Se", "4i", 0.2287, 0, 0.7348], ["Se", "8j", 0.2462, 0.1755, 0.2667]], "relaxed_in": "r²SCAN+rVV10", "starting_structure": "a guess, made by putting other elements into another crystal's structure, with its cell estimated from like compounds, by learned potentials and a fit to DFT's volumes"}, "values": {"magnetic_order": "ferromagnetic", "kind_of_order_is_decided_in_this_method": false, "net_moment_μB_per_formula_unit": 5.0, "magnetisation_T": 0.38, "site_moments_μB": {"Am": 5.7, "Se1": -0.24, "Se2": -0.26}, "spin_polarisation_at_fermi_level_percent": 100, "whole_band_gap_of_the_insulating_spin_eV": 3.6, "with_spin_orbit": {"sizes_of_spin_moments_μB": {"Am": 5.44, "Se": 0.22}, "net_spin_moment_μB_per_formula_unit": 4.9}, "without_it_on_the_same_k_points": {"sizes_of_spin_moments_μB": {"Am": 5.7, "Se": 0.25}, "net_spin_moment_μB_per_formula_unit": 5.0}, "list_of_orders": [{"order": "parallel spins", "energy_meV_per_magnetic_atom": 0}, {"order": "spins opposed in none of the Am–Am pairs at 4.18 Å and all at 7.18 Å", "energy_meV_per_magnetic_atom": 0.2}, {"order": "spins opposed in 1/3 of the Am–Am pairs at 4.18 Å and none at 7.18 Å", "energy_meV_per_magnetic_atom": 42}, {"order": "spins opposed in 1/3 of the Am–Am pairs at 4.18 Å and 1/4 at 7.18 Å", "energy_meV_per_magnetic_atom": 44}, {"order": "spins opposed in all of the Am–Am pairs at 4.18 Å and half at 7.18 Å", "energy_meV_per_magnetic_atom": 207}]}, "ground_state": {"method": "r²SCAN+rVV10", "program": "dft", "energy_above_hull_meV_per_atom": 45}, "notes_on_the_results": {"notes": ["By their coarse meshes of k-points, the list's energies can be several meV off.", "The magnetic order is undecided, since the lowest states are too close to rank with confidence. One of them has opposed spins and no net moment, and the values are for another.", "No state is clearly lower than this one, of those found from 13 collinear starts. The list's distances and energies, per Am, are from rougher runs with fewer k-points, on the structure relaxed from parallel spins. With the full k-points, and relaxed only where that promised a gain, the best other state lies 0.1 meV per Am lower. That is so slight that parallel spins are shown by convention. The list leaves out further states, from +45 up.", "It is a half-metal, with its gap in the minority spin. r²SCAN puts the filled 5f levels of americium too high and the empty ones too low, which can close a gap, and then makes its magnetic order and spin polarisation unreliable."]}}